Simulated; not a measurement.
{"formula": "BiRuSe", "space_group": "P2_1/c", "property": "point defect", "of": {"defect": "Se vacancy"}, "method": {"name": "HSE06 supercell at one k-point, with the atoms held where r²SCAN left them after a search in PBEsol, and corrected for its size, with a higher spin's energy counted from its closed shell's by a second code", "program": "VASP 6.6.1, with our DFT code for the band gap and the permittivities, our DFT code for the energy of a higher spin against its closed shell, and pydefect 0.10.1 for the correction", "known_error": "Seven anion vacancies' levels were 0.5 eV from measured ones on average. None of those checks against measurement had a state whose energy was counted from its closed shell's by a second code, as one is here."}, "notes": ["Charges from +4 to −2 were calculated, in a supercell of 48 atoms whose images lie 9.7 Å apart. There, at one mean-value k-point, away from Γ, VASP relaxed 16 defect structures with PBEsol, and then, with r²SCAN, the best at each charge that the defect held. A relaxation stops, often at its first step in the second functional, once it is predicted to gain under 4 meV more in the first or 8 meV in the second, and that gain is counted. One that runs out of steps may have up to 50 meV left. The size correction (after Kumagai and Oba) uses a static permittivity of 35 to 39 by axis.", "The remaining notes are on the crystal's structure and ground state.", "Without spin–orbit coupling, the gap in r²SCAN of a compound of Pb, Bi or Po can be far wider than the real one, as it is in PbTe and Bi₂Te₃."], "caution": "Some of these results are doubtful; see the notes after them.", "values": {"host_band_gap_eV": 0.94, "stable_charges": [1, 0, -1, -2], "transition_levels": [{"charges": "+1/0", "above_valence_band_eV": 0.37, "below_conduction_band_eV": 0.57}, {"charges": "0/-1", "above_valence_band_eV": 0.38, "below_conduction_band_eV": 0.57}, {"charges": "-1/-2", "above_valence_band_eV": 0.54, "below_conduction_band_eV": 0.41}]}, "structure": {"cell": {"a": 6.55, "b": 6.444, "c": 6.568, "beta": 113.34}, "sites": [["Bi", "4e", 0.145, 0.1375, 0.3749], ["Ru", "4e", 0.2966, 0.5123, 0.3024], ["Se", "4e", 0.3524, 0.6356, 0.6761]], "relaxed_in": "r²SCAN", "starting_structure": "a calculated one, made by putting other elements into a structure from the Materials Project or the Crystallography Open Database and relaxing it with the learned potential PET-OMat"}, "ground_state": {"method": "r²SCAN", "program": "our DFT code", "energy_above_hull_meV_per_atom": 0, "magnetic_order": "none"}, "notes_on_the_results": {"notes": ["VASP then ran HSE06 on five of the defect's structures and on the perfect cell, with the atoms held. Those are the states that were stable in r²SCAN or might become so, and the hybrid hasn't tested any other charge. The valence-band top is the perfect cell's highest level, moved by r²SCAN's step from its k-point to the true top, and the gap of 0.9 eV is HSE06's by our DFT code. These values leave out spin–orbit coupling, which narrows the ground state's gap by 0.05 eV.", "As the Fermi level rises through the gap, the defect's charge goes from +1 to 0, then −1, then −2. (+1/0) lies 0.37 eV above the valence-band top and 0.57 eV below the conduction-band bottom. (0/−1) lies 0.38 eV above the valence-band top and 0.57 eV below the conduction-band bottom. (−1/−2) lies 0.54 eV above the valence-band top and 0.41 eV below the conduction-band bottom.", "Counting from the valence-band top, the study from r²SCAN's energies, in the same gap, has (+1/−1) at 0.43 eV; (−1/−2) at 0.66 eV.", "At a charge of 0, with two unpaired electrons and 54% of the atoms' spin on two Ru, its 3 nearest Ru (at first 2.44 to 2.49 Å away) move about 0.1 Å outwards, and its nearest Bi (at first 2.84 Å away) moves about 0.1 Å inwards. At a charge of −1, with one unpaired electron and 75% of the atoms' spin on two Ru, its 3 nearest Ru (at first 2.44 to 2.49 Å away) move about 0.1 Å outwards, and its nearest Bi (at first 2.84 Å away) moves about 0.5 Å inwards. At a charge of +1, with one unpaired electron and 73% of the atoms' spin on two Ru, its 3 nearest Ru (at first 2.44 to 2.49 Å away) move about 0.1 Å outwards, and its nearest Bi (at first 2.84 Å away) moves about 0.1 Å outwards. At a charge of −2, its 3 nearest Ru (at first 2.44 to 2.49 Å away) move about 0.15 Å outwards, and its nearest Bi (at first 2.84 Å away) moves about 0.5 Å inwards.", "Where a closed shell's last filled and first empty orbitals lay close in energy and were at least partly localised, our DFT code relaxed it in r²SCAN both without spin and as a triplet. For the charge of +2, where they lay 0.28 eV apart, the triplet lies 0.05 eV higher than the closed shell. So the spin at +2 is unsure in r²SCAN. For the charge of 0, where they lay 0.28 eV apart, the triplet was then relaxed in VASP too, and there it lies 0.68 eV lower than the closed shell once the spread carriers have moved with the band edges (0.02 eV lower before), and so takes its place. Our DFT code then ran HSE06 on both spins, each held at its own structure in r²SCAN. The higher spin's energy is VASP's for the closed shell plus our DFT code's difference, and its atoms' spins are our DFT code's, by Hirshfeld's partition. In HSE06 the triplet at +2 is 0.02 eV lower than the closed shell, and takes its place. That is too near for HSE06 to settle the spin. In HSE06 the triplet at 0 is 0.25 eV lower than the closed shell, and takes its place. No state with opposed spins and no net moment was sought.", "Each charge's spin was chosen at a k-point that splits degenerate levels, and in PBEsol unless another came close there or a triplet was run as above, so a higher one may be the true one.", "The charges 0 and −1 are stable by 0.08 eV at most, which is within this method's error, so they may not all be stable."]}, "run_times": {"this_property": ["Our DFT code, r²SCAN single point (12 atoms, 40 k-points): 11 s on 4 vCPUs (AMD EPYC).", "Our DFT code, HSE06 single point with band energies (12 atoms, 64 k-points, bands at 6 k-points): 3.3 min on 16 vCPUs (AMD EPYC).", "Our DFT code, HSE06 single point (12 atoms, 64 k-points): 2.4 min on 16 vCPUs (AMD EPYC).", "Our DFT code, r²SCAN single point with band energies (12 atoms, 80 k-points, bands at 4 k-points): 16 s on 4 vCPUs (AMD EPYC).", "Our DFT code, r²SCAN DFPT Γ-point phonons, permittivity and Born charges with their ground state (12 atoms, 150 k-points, further k-points of its own for the field's response): 4.4 min on 16 vCPUs (AMD EPYC).", "pydefect, finite-size charge corrections, 25 runs: 2 to 4 s each on 4 vCPUs (AMD EPYC), summing to 58 s.", "Our DFT code, r²SCAN relaxation of a supercell's atoms, to compare its spins, 4 runs (47 atoms, 1 k-point): from 70 s (3 steps) to 11 min (spin-polarised, 7 steps) on 4 vCPUs (Intel Xeon), summing to 21 min.", "Our DFT code, HSE06 single point of a supercell, to compare its spins, 4 runs (47 atoms, 1 k-point): from 1.7 min to 3.6 min (spin-polarised) on 4 vCPUs (Intel Xeon), summing to 10 min.", "Its runs, timed or not, include those on the perfect crystal, and the semilocal search for the defect's structures."]}}